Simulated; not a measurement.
{"formula": "CaSe", "space_group": "Fm-3m", "property": "formation and cohesive energy", "units": {"formation energy": "eV per atom", "cohesive energy": "eV per atom"}, "notes": ["These energies are for 0 K, without zero-point motion, and without spin–orbit coupling unless their method names it.", "The starting structure is a measured one from the Crystallography Open Database, with 2 atoms in the primitive cell.", "A method without structure_from relaxed the crystal itself. Its time sums all of its runs on this crystal, with any search of magnetic orders. A method with structure_from starts from that ground state, whose runs its time leaves out, and so does one with relaxed_again_from, which then relaxes the crystal by its own method. Runs on elements and free atoms, which many crystals share, are mostly left out too. Machines differ, so like runs' times can differ severalfold. K-points are counted before symmetry."], "calculated": {"learned potentials": [{"method": "MACE-MPA-0 (a learned potential that was trained on PBE), at its own relaxed structure and not DFT's", "program": "UPET 0.3.1; MACE 0.3.16; ASE 3.30", "values": {"formation energy": -2.037}, "vCPU_hours": 0.2, "longest_run": "The learned potentials MACE-MPA-0, PET-MAD, PET-OMat and PET-OMATPES, relaxation in each (1 atom): 37 s on 4 vCPUs (AMD EPYC)", "time_is_shared_with": ["PET-MAD", "PET-OMATPES", "PET-OMat"]}, {"method": "PET-MAD (a learned potential that was trained on r²SCAN), at its own relaxed structure and not DFT's", "program": "UPET 0.3.1; MACE 0.3.16; ASE 3.30", "values": {"formation energy": -2.325}, "vCPU_hours": 0.2, "longest_run": "The learned potentials MACE-MPA-0, PET-MAD, PET-OMat and PET-OMATPES, relaxation in each (1 atom): 37 s on 4 vCPUs (AMD EPYC)", "time_is_shared_with": ["PET-OMATPES", "PET-OMat", "MACE-MPA-0"]}, {"method": "PET-OMat (a learned potential that was trained on PBE), at its own relaxed structure and not DFT's", "program": "UPET 0.3.1; MACE 0.3.16; ASE 3.30", "values": {"formation energy": -2.023}, "vCPU_hours": 0.2, "longest_run": "The learned potentials MACE-MPA-0, PET-MAD, PET-OMat and PET-OMATPES, relaxation in each (1 atom): 37 s on 4 vCPUs (AMD EPYC)", "time_is_shared_with": ["PET-MAD", "PET-OMATPES", "MACE-MPA-0"]}, {"method": "PET-OMATPES (a learned potential that was trained on r²SCAN), at its own relaxed structure and not DFT's", "program": "UPET 0.3.1; MACE 0.3.16; ASE 3.30", "values": {"formation energy": -2.317}, "vCPU_hours": 0.2, "longest_run": "The learned potentials MACE-MPA-0, PET-MAD, PET-OMat and PET-OMATPES, relaxation in each (1 atom): 37 s on 4 vCPUs (AMD EPYC)", "time_is_shared_with": ["PET-MAD", "PET-OMat", "MACE-MPA-0"]}], "the local density approximation": [{"method": "LDA", "program": "our DFT code", "notes": ["Its PAW files were made for PBE, and in tests two programs' LDA formation energies typically differed by 0.01 eV per atom, and by 0.02 in oxides."], "values": {"formation energy": -2.115}, "vCPU_hours": 0.02, "longest_run": "Our DFT code, LDA relaxation (2 atoms, 6×6×6 k-mesh, 5 steps): 2 s on 4 vCPUs (Intel Xeon)"}], "GGAs": [{"method": "AM05", "program": "VASP 6.6.1", "values": {"formation energy": -2.006}}, {"method": "BLYP", "program": "our DFT code", "values": {"formation energy": -2.135}, "vCPU_hours": 0.021, "longest_run": "Our DFT code, BLYP single point (2 atoms, 6×6×6 k-mesh, spin-polarised): 2 s on 4 vCPUs (Intel Xeon)"}, {"method": "PBE", "program": "VASP 6.6.1", "values": {"formation energy": -2.032}}, {"method": "PBE", "program": "our DFT code", "values": {"formation energy": -2.032}, "vCPU_hours": 0.022, "longest_run": "Our DFT code, PBE relaxation (2 atoms, 6×6×6 k-mesh, 4 steps): 2 s on 4 vCPUs (Intel Xeon)"}, {"method": "PBEsol", "program": "our DFT code", "values": {"formation energy": -2.051}, "vCPU_hours": 0.02, "longest_run": "Our DFT code, PBEsol relaxation (2 atoms, 6×6×6 k-mesh, 5 steps): 2 s on 4 vCPUs (Intel Xeon)"}, {"method": "PBEsol", "program": "VASP 6.6.1", "values": {"formation energy": -2.051}}, {"method": "revPBE", "program": "our DFT code", "values": {"formation energy": -1.968}, "vCPU_hours": 0.02, "longest_run": "Our DFT code, revPBE relaxation (2 atoms, 6×6×6 k-mesh, 4 steps): 2 s on 4 vCPUs (Intel Xeon)"}, {"method": "RPBE", "program": "our DFT code", "values": {"formation energy": -1.949}, "vCPU_hours": 0.022, "longest_run": "Our DFT code, RPBE relaxation (2 atoms, 6×6×6 k-mesh, 5 steps): 3 s on 4 vCPUs (Intel Xeon)"}], "GGAs with dispersion forces": [{"method": "BEEF-vdW", "program": "VASP 6.6.1", "values": {"formation energy": -2.079}}, {"method": "optB86b-vdW", "program": "VASP 6.6.1", "values": {"formation energy": -2.122}}, {"method": "optB88-vdW", "program": "VASP 6.6.1", "values": {"formation energy": -2.18}}, {"method": "PBE+D3", "program": "our DFT code", "values": {"formation energy": -2.105}, "vCPU_hours": 0.023, "longest_run": "Our DFT code, PBE+D3 relaxation (2 atoms, 6×6×6 k-mesh, 5 steps): 2 s on 4 vCPUs (Intel Xeon)"}, {"method": "rev-vdW-DF2", "program": "VASP 6.6.1", "values": {"formation energy": -2.111}}, {"method": "revPBE+D3", "program": "our DFT code", "values": {"formation energy": -2.133}, "vCPU_hours": 0.022, "longest_run": "Our DFT code, revPBE+D3 single point (2 atoms, 6×6×6 k-mesh, spin-polarised): 2 s on 4 vCPUs (Intel Xeon)"}, {"method": "rVV10", "program": "VASP 6.6.1", "values": {"formation energy": -2.075}}, {"method": "vdW-DF-cx", "program": "VASP 6.6.1", "values": {"formation energy": -2.105}}, {"method": "vdW-DF2", "program": "VASP 6.6.1", "values": {"formation energy": -2.173}}, {"method": "vdW-DF3-opt2", "program": "VASP 6.6.1", "values": {"formation energy": -2.112}}, {"method": "BEEF-vdW, with its ensemble's spread", "program": "VASP 6.6.1", "relaxed_again_from": "r²SCAN+rVV10", "uncertainty_of_the_calculation": {"formation energy": 0.2}, "values": {"formation energy": -2.079}}], "meta-GGAs": [{"method": "LAK", "program": "VASP 6.6.1", "values": {"formation energy": -2.234}}, {"method": "MS2", "program": "VASP 6.6.1", "values": {"formation energy": -2.156}}, {"method": "OFR2", "program": "VASP 6.6.1", "notes": ["In our tests this functional took one or more elements, which it isn't run on, to energies that seem too low by over 0.1 eV per atom. A compound could do the same."], "values": {"formation energy": -2.146}}, {"method": "revTPSS", "program": "VASP 6.6.1", "notes": ["In our tests this functional took one or more elements, which it isn't run on, to energies that seem too low by over 0.1 eV per atom. A compound could do the same."], "values": {"formation energy": -2.158}}, {"method": "r²SCAN", "program": "our DFT code", "values": {"formation energy": -2.324, "cohesive energy": 4.63}, "vCPU_hours": 0.031, "longest_run": "Our DFT code, r²SCAN relaxation (2 atoms, 6×6×6 k-mesh, 4 steps): 8 s on 4 vCPUs (Intel Xeon)"}, {"method": "r²SCAN", "program": "VASP 6.6.1", "values": {"formation energy": -2.325, "cohesive energy": 4.64}}, {"method": "r²SCAN", "program": "ABINIT 10.8.3", "values": {"formation energy": -2.324}}, {"method": "r²SCAN+D3", "program": "our DFT code", "values": {"formation energy": -2.365}, "vCPU_hours": 0.026, "longest_run": "Our DFT code, r²SCAN+D3 single point (2 atoms, 6×6×6 k-mesh, spin-polarised): 3 s on 4 vCPUs (Intel Xeon)"}, {"method": "r²SCAN+D4", "program": "our DFT code", "values": {"formation energy": -2.319}, "vCPU_hours": 0.024, "longest_run": "Our DFT code, r²SCAN+D4 single point (2 atoms, 6×6×6 k-mesh, spin-polarised): 3 s on 4 vCPUs (Intel Xeon)"}, {"method": "r²SCAN+rVV10", "program": "our DFT code", "values": {"formation energy": -2.337, "cohesive energy": 4.79}, "vCPU_hours": 0.036, "longest_run": "Our DFT code, r²SCAN+rVV10 single point (2 atoms, 9×9×9 k-mesh): 6 s on 4 vCPUs (Intel Xeon)"}, {"method": "r²SCAN-L", "program": "VASP 6.6.1", "notes": ["In our tests this functional took one or more elements, which it isn't run on, to energies that seem too low by over 0.1 eV per atom. A compound could do the same."], "values": {"formation energy": -2.228}}, {"method": "SCAN", "program": "VASP 6.6.1", "values": {"formation energy": -2.282}}], "hybrid functionals": [{"method": "B3LYP", "program": "our DFT code", "values": {"formation energy": -2.321}, "vCPU_hours": 0.16, "longest_run": "Our DFT code, B3LYP relaxation (2 atoms, 5×5×5 k-mesh, 4 steps): 25 s on 16 vCPUs (Intel Xeon)"}, {"method": "HSE06", "program": "our DFT code", "values": {"formation energy": -2.212}, "vCPU_hours": 0.13, "longest_run": "Our DFT code, HSE06 relaxation (2 atoms, 5×5×5 k-mesh, 3 steps): 13 s on 16 vCPUs (Intel Xeon)"}, {"method": "HSE06", "program": "VASP 6.6.1", "values": {"formation energy": -2.213}}, {"method": "HSE06+D3", "program": "our DFT code", "values": {"formation energy": -2.338}, "vCPU_hours": 0.12, "longest_run": "Our DFT code, HSE06+D3 relaxation (2 atoms, 5×5×5 k-mesh, 4 steps): 14 s on 16 vCPUs (Intel Xeon)"}, {"method": "HSEsol", "program": "our DFT code", "values": {"formation energy": -2.25}, "vCPU_hours": 0.1, "longest_run": "Our DFT code, HSEsol relaxation (2 atoms, 5×5×5 k-mesh, 4 steps): 12 s on 16 vCPUs (Intel Xeon)"}, {"method": "PBE0", "program": "our DFT code", "values": {"formation energy": -2.235}, "vCPU_hours": 0.14, "longest_run": "Our DFT code, PBE0 relaxation (2 atoms, 5×5×5 k-mesh, 3 steps): 20 s on 16 vCPUs (Intel Xeon)"}, {"method": "r²SCAN0", "program": "our DFT code", "values": {"formation energy": -2.418}, "vCPU_hours": 0.099, "longest_run": "Our DFT code, r²SCAN0 single point (2 atoms, 6×6×6 k-mesh): 10 s on 16 vCPUs (Intel Xeon)"}, {"method": "r²SCANh", "program": "our DFT code", "values": {"formation energy": -2.365}, "vCPU_hours": 0.068, "longest_run": "Our DFT code, r²SCAN relaxation (2 atoms, 6×6×6 k-mesh, 4 steps): 8 s on 4 vCPUs (Intel Xeon)"}], "the RPA": [{"method": "RPA", "program": "VASP 6.6.1", "structure_from": "r²SCAN+rVV10", "uncertainty_of_the_calculation": {"formation energy": 0.03, "cohesive energy": 0.05}, "notes": ["The RPA's orbitals, r²SCAN's and not PBEsol's, were chosen here partly because they matched measured energies and volumes slightly better, in tests that may have included this crystal."], "values": {"formation energy": -2.29, "cohesive energy": 4.26}}], "quantum Monte Carlo and coupled clusters": [{"method": "AFQMC", "program": "Our DFT code; VASP 6.6.1", "structure_from": "r²SCAN+rVV10", "uncertainty_of_the_calculation": {"cohesive energy": 0.06}, "notes": ["Our DFT code calculated the energy by auxiliary-field quantum Monte Carlo (AFQMC) for the structure that r²SCAN+rVV10 relaxed, in a supercell of 8 atoms at one k-point, with a basis made from PBEsol's orbitals. VASP carried it to the infinite crystal by the random-phase approximation (RPA) on Hartree–Fock orbitals."], "values": {"cohesive energy": 4.52}}, {"method": "diffusion Monte Carlo", "program": "QMCPACK 4.4.0; Quantum ESPRESSO 7.5", "structure_from": "r²SCAN+rVV10", "uncertainty_of_the_calculation": {"cohesive energy": 0.08}, "notes": ["Spin–orbit coupling, which is left out, lowers the free atoms by about 0.06 eV per atom, by measured or calculated levels, so the cohesive energy of CaSe is too high by up to about that much, here and in a functional alike."], "values": {"cohesive energy": 4.54}}]}}